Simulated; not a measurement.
{"formula": "Rb2KPbBr6", "space_group": "P2_1/c", "property": "Bader charges", "method": {"name": "r²SCAN+rVV10, with Bader's analysis of the density", "program": "our DFT code", "known_error": "In our tests on over 100 crystals, our DFT code's and VASP's mean charges of an element differed by 0.01 e in the median, and by about 0.3 e at most, in perchlorates, where our DFT code's match a calculation with all the electrons."}, "notes": ["A Bader charge is not an oxidation state: in a salt it's usually smaller, and in an alloy it also counts how the atoms share the space.", "Our own script averages the atoms' charges, and gives any maximum of the density on a bond between two like atoms of a non-metal or metalloid to those atoms.", "The values leave out spin–orbit coupling.", "The remaining notes are on the crystal's structure and ground state.", "r²SCAN+rVV10 can choose the wrong magnetic order, or give one to a crystal that really has none."], "caution": "The crystal's structure or ground state is in some doubt; see the notes after the results.", "structure": {"cell": {"a": 7.637, "b": 8.545, "c": 13.589, "beta": 123.34}, "sites": [["Rb", "4e", 0.2116, 0.0948, 0.7523], ["K", "2a", 0, 0, 0], ["Pb", "2d", 0.5, 0, 0.5], ["Br", "4e", 0.1353, 0.1705, 0.4473], ["Br", "4e", 0.2798, 0.7067, 0.4412], ["Br", "4e", 0.3827, 0.0349, 0.2629]], "relaxed_in": "r²SCAN+rVV10", "starting_structure": "a calculated one from the Alexandria database"}, "values": {"mean_charges_e": {"Rb": 0.86, "K": 0.83, "Pb": 1.31, "Br": -0.64}, "mean_basin_volumes_Å3": {"Rb": 29.5, "K": 21.1, "Pb": 21.7, "Br": 44.1}}, "ground_state": {"method": "r²SCAN+rVV10", "program": "our DFT code", "energy_above_hull_meV_per_atom": 58, "magnetic_order": "antiferromagnetic", "kind_of_order_is_decided_in_this_method": false}, "notes_on_the_results": {"notes": ["The remaining notes are on the crystal's structure and ground state.", "The magnetic order is undecided, since the lowest states are too close to rank with confidence. The spins lie 7.6 Å or more apart and hardly couple, so they would be paramagnetic at all but the lowest temperatures.", "The gap depends on the order: in r²SCAN+rVV10 and on the same k-points, another state, with a net moment of 1.0 μB per formula unit, has a gap that is 0.18 eV narrower.", "The ground state's band edges weren't searched for again with spin–orbit coupling, so its gap with that may be too wide.", "In r²SCAN+rVV10, a gap as narrow as this crystal's is often half the real one, or less.", "By the formula's charges, its Pb has a partly filled s shell, so in the real crystal those ions may split into two valences, and have no moments. In our tests the lowest forms of BaBiO₃, SrBiO₃ and BiO₂ had two Bi sites and no moments."]}, "run_times": {"this_property": ["Our DFT code, r²SCAN+rVV10 single point with Bader charges (40 atoms, 32 k-points, spin-polarised): 3.5 min on 16 vCPUs (Intel Xeon)."]}}